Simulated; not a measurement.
{"material": "amorphous SiO₂/largely crystalline HfO₂ with an oxide layer of 75% Zr and 25% Sr", "family": "dipole layers between amorphous silica and largely crystalline hafnia", "design": {"dopant": "Sr", "codopant": "Zr", "share": 75}, "added_cations_1e14_per_cm2": {"Sr": 1.81, "Zr": 5.44}, "method": "Learned potentials made this structure. NEP89 quenched the two films, and PET-MAD relaxed them, and then, with every mass set to 25 u, melted the middle of the stack at 5000 K, held it at 3200 K for 4.5 ps, cooled it to 1400 K in 9 ps and then to 100 K, and relaxed it. r²SCAN at 500 eV (PAW, Γ point, dipole correction) then relaxed it for up to 12 steps, towards 0.12 eV/Å. Atoms tagged 0 stayed where the potentials put them, and those tagged 2 moved as one body. The undoped stacks' and crystalline oxides' values were calculated beforehand in the DFT code, with the same PAW files. A threshold shift is the vacuum step of a blank, which is the same stack with a layer of HfO₂, less this stack's.", "check_against_measurements": "This method missed its check: for six elements, differences between mean shifts were 0.32 V off, where 0.25 was allowed and predicting no change gives 0.44. That supports a large change's direction, and not its size. The other quantities are unchecked. Measured with Sr alone, in other stacks: the most negative of five caps of unknown dose (Kirsch et al., Applied Physics Letters, 2008), whose shifts were 0.25 to 0.6 V in size (Sivasubramani et al., VLSI Symposium 2007). No measured shift was compared for Zr.", "limits": "There is no silicon channel, gate metal or fixed charge, and the layer was put at the interface by hand. The potentials have no explicit long-range electrostatics. PET-MAD's energies favour large dipoles more than r²SCAN's do, so it probably exaggerates differences between layers. The slab's free faces can set its gap. The melt's height is fixed by an assumed volume for each oxide, which the added thickness mostly repeats.", "note": "This is one small glass. Its step scatters from glass to glass by 0.6 to 1.2 V, depending on the layer, so only the mean of many is a prediction. A state's shares are as the DFT code divides it among the atoms, and another division would give other shares.", "zero_of_the_shifts": "The blank only adds HfO₂ to HfO₂, which should shift nothing, yet its vacuum step lies 0.26 ± 0.05 V from that of the stack with no layer, for an unknown cause. So the zero of these shifts is unsure by about that much, and those from the blank were mostly more negative than the measured ones.", "threshold_shift_of_all_cells_V": {"mean": -0.429, "standard_error": 0.064, "cells": 127, "mean_from_the_stack_with_no_layer": -0.161}, "r2SCAN": {"vacuum_step_hafnia_less_silica_eV": -1.063, "slab_gap_eV": 4.382, "highest_filled_state_shares": {"O": 0.96, "Si": 0.0, "Hf": 0.04, "Sr": 0.0, "Zr": 0.0}, "lowest_empty_state_shares": {"O": 0.47, "Si": 0.01, "Hf": 0.25, "Sr": 0.01, "Zr": 0.26}, "threshold_shift_V": -0.082, "largest_force_left_eV_per_angstrom": 0.112, "dopants": {"Sr": {"effective_coordination_number": 5.86, "oxygen_bond_angstrom": 2.57, "share_of_its_oxygens_on_Si": 0.38, "share_of_its_oxygens_on_Hf": 0.69}, "Zr": {"effective_coordination_number": 5.0, "oxygen_bond_angstrom": 2.06, "share_of_its_oxygens_on_Si": 0.12, "share_of_its_oxygens_on_Hf": 0.81}}, "Si_O_Si_bridges": 44, "oxygens_on_one_Si": 8, "O_O_bonds": 0}, "structure_from_the_learned_potentials": {"cell_angstrom": [10.5, 10.5, 29.0], "elements": "O O O O O O O O O Si O O Si Si O Si Si Si O O O O O O O Si O O O O O Si O O O O O O O O O O Si Si Si O Si O O O Si O O O Si Si O O Si Si Si O Si O Si Si O O Si O Si Si O Hf O O Hf Hf Hf O O Hf Hf O O O O Hf O O O O Hf Hf Hf Hf Hf O O O O Hf Hf O O O Hf O Hf O O O Hf Hf O O Hf O O Hf O Hf O O O Hf Hf O O O O O O Hf O O O O O O O O O O O Sr Sr O Zr Zr O O O O O O O Zr Zr O O Zr O O O Zr", "tags": "0110111011010100010100100010011100100001110011011111110100010000010011112111221212211112112211111122211222221222112122222212122111112212221211111111111111111111111111", "positions_angstrom": [[2.528, 2.356, 7.755], [2.558, 8.019, 10.85], [9.571, 0.47, 10.412], [9.384, 2.866, 5.482], [2.711, 1.09, 11.939], [1.638, 3.509, 12.384], [8.942, 9.585, 12.539], [5.701, 1.542, 8.14], [4.861, 1.807, 10.72], [2.461, 8.672, 9.399], [9.777, 0.232, 5.752], [7.005, 6.092, 11.276], [1.121, 2.605, 8.529], [9.376, 0.577, 12.017], [4.651, 5.591, 5.212], [5.046, 5.304, 8.367], [5.757, 1.38, 6.528], [10.229, 9.762, 9.577], [10.267, 6.33, 7.568], [8.24, 1.597, 12.459], [6.161, 8.542, 7.87], [0.676, 4.146, 8.372], [1.778, 6.176, 12.529], [8.3, 8.687, 6.2], [2.06, 7.514, 8.353], [2.782, 2.344, 6.136], [3.142, 8.434, 13.346], [6.246, 7.569, 5.427], [6.214, 5.723, 7.335], [5.451, 5.251, 18.099], [1.342, 9.858, 9.387], [8.533, 5.644, 11.218], [2.756, 3.814, 5.448], [6.211, 10.37, 6.053], [7.228, 2.662, 10.314], [10.495, 1.789, 7.688], [9.468, 9.701, 8.206], [2.093, 6.323, 6.043], [4.251, 1.66, 5.914], [3.946, 9.191, 9.016], [1.186, 2.235, 10.096], [5.757, 8.259, 10.732], [6.706, 8.83, 6.373], [8.045, 3.649, 6.069], [2.084, 7.747, 12.358], [6.525, 3.426, 12.916], [3.29, 5.213, 6.031], [9.867, 8.381, 10.362], [0.273, 1.243, 12.517], [4.74, 6.648, 9.174], [4.266, 1.486, 12.214], [5.366, 3.997, 9.251], [4.957, 0.295, 13.054], [9.277, 6.748, 12.216], [1.117, 7.121, 7.082], [7.627, 2.976, 11.878], [1.428, 1.684, 5.488], [7.371, 4.934, 5.24], [9.78, 4.975, 8.334], [1.436, 2.064, 11.695], [6.162, 5.963, 5.73], [6.855, 2.518, 6.092], [9.676, 9.382, 6.636], [8.59, 4.231, 7.509], [10.389, 1.69, 6.056], [5.235, 8.199, 9.178], [3.717, 4.89, 7.561], [0.492, 8.458, 6.39], [5.799, 7.044, 11.889], [9.177, 5.47, 9.759], [5.784, 2.453, 9.542], [9.763, 8.295, 11.973], [3.633, 9.016, 23.788], [3.208, 4.757, 12.894], [7.275, 2.593, 20.006], [8.262, 5.611, 17.881], [1.884, 2.616, 23.357], [1.884, 7.865, 23.355], [2.29, 6.451, 16.169], [7.136, 6.576, 23.724], [2.599, 5.327, 17.919], [3.633, 5.201, 22.257], [5.384, 7.864, 23.356], [9.057, 8.168, 18.284], [4.185, 2.986, 15.965], [3.624, 0.172, 20.167], [7.162, 5.323, 20.139], [0.137, 10.451, 22.256], [5.674, 2.599, 18.047], [8.749, 2.881, 17.732], [0.132, 3.766, 23.781], [5.383, 9.331, 21.968], [1.944, 1.285, 19.474], [5.356, 1.308, 19.668], [5.294, 6.567, 19.662], [3.877, 3.661, 17.824], [8.857, 1.255, 16.207], [7.163, 1.67, 15.331], [0.135, 6.577, 23.724], [3.635, 1.326, 23.73], [1.884, 4.08, 21.966], [7.221, 9.323, 18.484], [2.057, 6.577, 19.436], [8.886, 9.335, 21.964], [1.886, 1.354, 21.776], [8.887, 6.606, 21.769], [8.884, 2.614, 23.35], [0.135, 9.018, 23.781], [0.24, 3.596, 17.457], [7.131, 3.764, 23.777], [5.381, 1.352, 21.77], [7.135, 1.325, 23.721], [8.75, 6.659, 19.599], [5.834, 3.017, 14.782], [5.384, 6.603, 21.772], [7.137, 0.067, 20.154], [5.382, 2.615, 23.351], [8.883, 4.083, 21.962], [8.89, 1.355, 21.768], [0.133, 5.2, 22.255], [1.886, 6.602, 21.772], [7.134, 10.448, 22.255], [0.443, 5.221, 16.425], [3.634, 3.767, 23.783], [2.222, 0.063, 17.841], [7.133, 5.2, 22.255], [3.634, 10.449, 22.261], [0.221, 2.683, 19.397], [0.163, 0.234, 20.122], [0.952, 7.476, 15.13], [3.647, 5.463, 20.203], [1.406, 7.681, 17.784], [1.887, 9.329, 21.964], [8.885, 7.867, 23.352], [5.413, 10.298, 18.243], [3.634, 6.575, 23.727], [0.134, 1.325, 23.727], [5.382, 4.081, 21.961], [6.959, 7.819, 19.79], [7.134, 9.016, 23.78], [3.651, 2.578, 19.534], [4.15, 2.815, 13.214], [10.449, 2.427, 15.835], [0.14, 5.871, 19.878], [8.772, 4.191, 11.94], [2.289, 1.414, 15.522], [10.385, 5.359, 14.073], [9.824, 10.051, 15.77], [10.192, 8.237, 16.445], [4.68, 9.124, 14.229], [4.56, 5.994, 12.089], [0.697, 8.532, 12.623], [3.812, 7.812, 19.098], [8.498, 0.362, 17.984], [2.026, 2.69, 17.599], [6.02, 7.787, 13.332], [3.792, 7.788, 16.066], [3.741, 9.316, 17.521], [9.056, 1.499, 19.663], [2.903, 5.143, 14.75], [8.784, 7.08, 15.472], [7.11, 3.906, 18.542], [4.107, 10.307, 15.735], [6.597, 4.675, 15.549], [6.392, 8.109, 17.034], [7.186, 6.418, 16.346]]}, "structure_after_r2SCAN": {"cell_angstrom": [10.5, 10.5, 29.0], "elements": "O O O O O O O O O Si O O Si Si O Si Si Si O O O O O O O Si O O O O O Si O O O O O O O O O O Si Si Si O Si O O O Si O O O Si Si O O Si Si Si O Si O Si Si O O Si O Si Si O Hf O O Hf Hf Hf O O Hf Hf O O O O Hf O O O O Hf Hf Hf Hf Hf O O O O Hf Hf O O O Hf O Hf O O O Hf Hf O O Hf O O Hf O Hf O O O Hf Hf O O O O O O Hf O O O O O O O O O O O Sr Sr O Zr Zr O O O O O O O Zr Zr O O Zr O O O Zr", "tags": "0110111011010100010100100010011100100001110011011111110100010000010011112111221212211112112211111122211222221222112122222212122111112212221211111111111111111111111111", "positions_angstrom": [[2.528, 2.356, 7.755], [2.616, 8.01, 10.82], [9.639, 0.454, 10.376], [9.384, 2.866, 5.482], [2.788, 1.026, 11.885], [1.78, 3.454, 12.384], [9.079, 9.558, 12.528], [5.701, 1.542, 8.14], [4.958, 1.764, 10.688], [2.493, 8.671, 9.384], [9.777, 0.232, 5.752], [7.139, 6.083, 11.188], [1.121, 2.605, 8.529], [9.457, 0.55, 11.973], [4.651, 5.591, 5.212], [5.046, 5.304, 8.367], [5.757, 1.38, 6.528], [10.281, 9.737, 9.552], [10.267, 6.33, 7.568], [8.292, 1.57, 12.336], [6.161, 8.542, 7.87], [0.676, 4.146, 8.372], [1.996, 6.089, 12.459], [8.3, 8.687, 6.2], [2.06, 7.514, 8.353], [2.782, 2.344, 6.136], [3.364, 8.348, 13.267], [6.246, 7.569, 5.427], [6.214, 5.723, 7.335], [5.94, 5.117, 17.807], [1.385, 9.866, 9.337], [8.653, 5.63, 11.217], [2.756, 3.814, 5.448], [6.211, 10.37, 6.053], [7.321, 2.676, 10.177], [10.495, 1.789, 7.688], [9.468, 9.701, 8.206], [2.093, 6.323, 6.043], [4.251, 1.66, 5.914], [3.974, 9.198, 9.005], [1.228, 2.233, 10.091], [5.856, 8.256, 10.688], [6.706, 8.83, 6.373], [8.045, 3.649, 6.069], [2.237, 7.683, 12.344], [6.578, 3.423, 12.72], [3.29, 5.213, 6.031], [9.974, 8.362, 10.362], [0.335, 1.238, 12.493], [4.741, 6.653, 9.162], [4.361, 1.383, 12.162], [5.358, 3.996, 9.259], [5.073, 0.197, 12.975], [9.416, 6.705, 12.209], [1.117, 7.121, 7.082], [7.726, 2.958, 11.739], [1.428, 1.684, 5.488], [7.371, 4.934, 5.24], [9.78, 4.975, 8.334], [1.524, 2.027, 11.679], [6.162, 5.963, 5.73], [6.855, 2.518, 6.092], [9.676, 9.382, 6.636], [8.59, 4.231, 7.509], [10.389, 1.69, 6.056], [5.252, 8.199, 9.172], [3.717, 4.89, 7.561], [0.492, 8.458, 6.39], [5.947, 7.023, 11.809], [9.262, 5.484, 9.755], [5.829, 2.457, 9.511], [9.902, 8.258, 11.976], [4.114, 8.785, 23.487], [3.46, 4.667, 12.74], [7.725, 2.401, 19.735], [8.754, 5.414, 17.605], [2.365, 2.385, 23.056], [2.365, 7.634, 23.054], [2.726, 6.362, 15.967], [7.616, 6.344, 23.423], [3.068, 5.239, 17.67], [4.114, 4.97, 21.956], [5.865, 7.633, 23.055], [9.529, 8.006, 18.034], [4.593, 2.938, 15.825], [4.064, -0.067, 19.814], [7.64, 5.127, 19.85], [0.618, 10.22, 21.956], [6.104, 2.449, 17.808], [9.205, 2.69, 17.505], [0.612, 3.535, 23.48], [5.863, 9.1, 21.667], [2.355, 1.171, 19.232], [5.823, 1.124, 19.378], [5.772, 6.398, 19.384], [4.313, 3.567, 17.693], [9.313, 1.15, 15.942], [7.595, 1.572, 15.108], [0.616, 6.346, 23.423], [4.116, 1.095, 23.429], [2.365, 3.849, 21.665], [7.67, 9.14, 18.18], [2.532, 6.432, 19.196], [9.367, 9.104, 21.663], [2.367, 1.122, 21.475], [9.368, 6.375, 21.469], [9.365, 2.383, 23.049], [0.616, 8.787, 23.48], [0.668, 3.505, 17.271], [7.612, 3.534, 23.476], [5.861, 1.121, 21.469], [7.616, 1.094, 23.42], [9.225, 6.467, 19.305], [6.186, 2.877, 14.631], [5.865, 6.372, 21.471], [7.631, -0.134, 19.859], [5.863, 2.384, 23.05], [9.364, 3.852, 21.662], [9.37, 1.124, 21.467], [0.614, 4.969, 21.954], [2.367, 6.371, 21.471], [7.615, 10.217, 21.954], [0.905, 5.128, 16.24], [4.115, 3.536, 23.482], [2.515, -0.011, 17.595], [7.614, 4.969, 21.954], [4.115, 10.218, 21.96], [0.639, 2.514, 19.187], [0.616, 0.034, 19.838], [1.386, 7.359, 14.938], [4.136, 5.232, 19.89], [1.89, 7.611, 17.592], [2.368, 9.098, 21.663], [9.366, 7.636, 23.051], [5.874, 10.119, 17.984], [4.114, 6.344, 23.426], [0.615, 1.094, 23.426], [5.862, 3.85, 21.66], [7.43, 7.626, 19.487], [7.615, 8.785, 23.48], [4.117, 2.386, 19.336], [4.272, 2.692, 13.17], [10.882, 2.376, 15.618], [0.613, 5.657, 19.566], [8.885, 4.148, 11.877], [2.716, 1.404, 15.273], [10.68, 5.2, 13.935], [10.298, 9.964, 15.494], [10.646, 8.167, 16.228], [4.917, 8.99, 14.2], [4.725, 5.968, 11.948], [0.837, 8.455, 12.627], [4.28, 7.647, 18.901], [8.936, 0.182, 17.672], [2.458, 2.628, 17.43], [6.254, 7.696, 13.258], [4.197, 7.753, 15.914], [4.057, 9.255, 17.439], [9.489, 1.285, 19.378], [3.401, 5.084, 14.585], [9.242, 6.977, 15.256], [7.57, 3.723, 18.268], [4.448, 10.259, 15.67], [7.108, 4.476, 15.326], [6.868, 7.958, 16.723], [7.65, 6.259, 16.09]]}, "run_times": ["melt and quench of 2 cells with the learned potential PET-MAD, 64 runs (166 atoms): 2,000 to 5,212 s each on 4 vCPUs (AMD EPYC, Intel Xeon).", "r²SCAN relaxation, 128 runs (166 atoms): 101 to 847 s each on 16 vCPUs (AMD EPYC, Intel Xeon).", "HSE06 single point, 4 runs (166 atoms): 490 to 643 s each on 16 vCPUs (AMD EPYC)."]}